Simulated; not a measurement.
{"property": "adsorption energy beyond DFT", "adsorbate": "NH3", "adsorbate_name": "ammonia", "adsorbate_formula": "H3N", "surface": "amorphous SiO₂ with 4.1 OH per nm²", "series": ["Adsorption of the hydrides of C, N, O and F on amorphous SiO₂ with 4.1 OH per nm², changing the element", "Adsorption of the hydrides of group 15 on amorphous SiO₂ with 4.1 OH per nm², changing the element", "Adsorption of ammonia and the methylamines on amorphous SiO₂ with 4.1 OH per nm², changing the number of methyl groups", "Adsorption of ammonia and the primary amines, RNH2, on amorphous SiO₂ with 4.1 OH per nm², changing the group R", "Adsorption of NHx on amorphous SiO₂ with 4.1 OH per nm², changing the number of H", "Adsorption of NH3 on hydroxylated amorphous oxides, changing the oxide", "Adsorption of NH3 on hydroxylated SiO₂, changing its form and face", "Adsorption of NH3 on the metals, nitrides and oxides that meet in selective deposition, changing the surface", "Adsorption of NH3 on amorphous SiO₂, changing how the surface is ended"], "definition": "The energy of the slab with one adsorbate, less those of the relaxed clean slab and the free adsorbate, so that a negative one means binding. It has no zero-point, thermal or spin–orbit term.", "slab": "The slab was cut from a glass that the learned potential PET-MAD-S 1.6 quenched from the melt, and that r²SCAN+rVV10 relaxed to zero stress. Its lower part is held, and the cut bonds there are capped with H or OH. That potential chose which silanols to condense, and annealed the top, and r²SCAN+rVV10 then chose among several forms. Its cell has 60 O, 29 Si and 12 H, and one adsorbate on one side, which is 0.69 per nm².", "structures": "A value beyond DFT is from single points on r²SCAN+rVV10's lattice and structures, and not at its own minimum. The structure with the adsorbate is the lowest found in which it stays whole, from poses that learned potentials proposed. No atom of it is within bonding distance of the surface. It donates 1 hydrogen bond and accepts 1 hydrogen bond.", "methods": {"RPA": "Exact exchange and the RPA's correlation on PBEsol's orbitals, with PAW, cutoffs of 570 eV for the orbitals and 200 eV for the response, and the DFT code's own corrections for that cutoff and for the mesh. It takes the whole slab, without spin, in a cell 22 Å high, with the Γ point, and the free adsorbate in a box. rSE adds renormalised single excitations.", "CCSD(T)-corrected": "The slab's value in RPA+rSE, plus CCSD(T)'s less RPA+rSE's on the slab's atoms that lie round the adsorbate, which are cut alike from the clean slab. With H on their 13 cut bonds they make a cluster of 2 separate pieces, H14O11Si7 and H2O. CCSD(T) is MP2, extrapolated from triple- and quadruple-zeta sets with half of the counterpoise correction, plus its difference from MP2 in the smaller set, with frozen cores, frozen natural orbitals and a tolerance of 1 meV. The sets are correlation-consistent, with diffuse functions on N and O. The cluster's RPA is extrapolated like its MP2, and its functionals take the larger set.", "the functionals": "Plane-wave PAW DFT, with a dipole correction and Gaussian smearing of 0.01 eV, extrapolated to none. r²SCAN+rVV10 relaxed the slabs at a cutoff of 570 eV with the Γ point. rev-vdW-DF2, RPBE-D3, HSE06-D3 and ωB97M-V are self-consistent single points on those structures, at 510 eV (570 for ωB97M-V). D3 is the dftd3 library's, with zero damping for RPBE and Becke–Johnson damping for HSE06. The free adsorbate is in a box, at Γ. The DFT code's cutoffs are the middle of a smooth edge, and its single points have its search for lower electronic states. The slab's runs have no spin, and that with the adsorbate was tested for a magnetic state."}, "known_errors": {"beyond DFT": "Against 14 measured energies of small molecules on hydroxylated silica, CCSD(T)-corrected erred by 0.43 eV (79%) on average, nearly all by binding too strongly, which missed our marks; r²SCAN+rVV10 erred by 0.51 eV (95%) in the same cases. All but one set a powder against the best site of one patch of glass, which is a hollow or a strained Si. In tests of convergence alone, a finer mesh or a higher response cutoff moved the RPA by 0.01 eV (1%) on average. A larger cluster moved the corrected value by 0.01 eV (1%). It also keeps the difference between RPA+rSE in plane waves and in Gaussians, which was 0.02 eV (2%) on average and 0.09 eV at most.", "the functionals": "Against 14 measured energies of small molecules on hydroxylated silica, r²SCAN+rVV10 failed our check. It missed them by 0.51 eV on average (95% of their mean), mostly binding too strongly, and changes between like cases by 0.30 eV (326%). The other methods' errors in the energies were 83% in rev-vdW-DF2, 78% in RPBE-D3, 101% in HSE06-D3 and 93% in ωB97M-V. All but one of those cases set a powder against the best site of a small patch of glass, which has deep hollows and strained Si. They leave out additions across a Si–O bond, by a rule made after the first results. On quartz, the one crystal, r²SCAN+rVV10's error was 5%. In 76 adsorptions of molecules on silicon and, less often, its oxide and nitride, mostly weak ones, the mean differences from our values corrected to CCSD(T) were 8% (0.05 eV) for r²SCAN+rVV10, 10% for rev-vdW-DF2, 12% for ωB97M-V, 15% for RPBE-D3 and 17% for HSE06-D3. In 70 random cases, two searches that were at least as thorough as this one differed by over 0.05 eV in five (by up to 1.2 eV, or about 50%), and in a sixth only one of them found a minimum with the molecule whole. So a lower structure is missed in a few per cent or more. In 25 cases, 1.3 to 2 times the area moved the energy by 0.02 eV on average (1%), and 0.19 at most. In 27 cases on nine crystalline faces, a slab half as thick again moved it by 0.01 eV on average (1%) and 0.08 at most, but on rutile TiO₂(110) the thickness moved it by up to 0.3 eV (12%). "}, "notes": ["This is one patch of 1.5 nm² of one glass, whose sites differ from each other and from other patches'. It has strained small rings, and hollows about 5 Å deep.", "The energies here count from a higher, metastable form."], "adsorption_energy_eV": {"CCSD(T)-corrected": -0.8, "RPA+rSE": -0.85, "RPA": -0.72, "r²SCAN+rVV10": -0.9, "rev-vdW-DF2": -0.89, "RPBE-D3": -0.86, "HSE06-D3": -0.9, "ωB97M-V": -0.81}, "agreement": "All the methods agree on the sign.", "by_how_much_each_binds_more_than_that_CCSD(T)_value_percent": {"RPA+rSE": 6, "RPA": -10, "r²SCAN+rVV10": 12, "rev-vdW-DF2": 11, "RPBE-D3": 7, "HSE06-D3": 12, "ωB97M-V": 1}, "parts_of_RPA+rSE_eV": {"without_correlation": -0.1, "RPA_correlation": -0.62, "single_excitations": -0.13}, "the_cluster": {"adsorption_energy_on_it_alone_eV": {"r²SCAN+rVV10": -0.8, "ωB97M-V": -0.7, "Hartree–Fock": -0.21, "MP2": -0.72, "RPA": -0.62, "RPA+rSE": -0.74, "CCSD(T)": -0.69}, "the_slab's_CCSD(T)_value_with_r²SCAN+rVV10_in_place_of_RPA+rSE_eV": -0.79, "whole_counterpoise_correction_of_extrapolated_MP2_eV": 0.009, "largest_T1_diagnostic": 0.012, "structure": {"about": "In Å, with z along the outward normal. The cluster's last 13 H are its caps.", "adsorbate": ["N 0.00 0.00 0.00", "H 0.57 0.05 -0.84", "H 0.63 0.04 0.79", "H -0.45 -0.91 0.01"], "cluster": ["O -1.27 -0.20 -4.17", "Si 0.34 -0.17 -4.05", "Si -2.55 -1.12 -3.80", "Si 1.05 -3.20 -3.57", "O 0.99 -1.57 -3.49", "O 0.73 1.08 -3.05", "Si 0.21 2.64 -2.97", "O -2.26 -1.66 -2.31", "O -2.45 -4.32 -1.84", "O -1.30 2.68 -2.39", "Si -2.70 -2.80 -1.26", "Si 0.21 4.96 -1.35", "O -4.25 -2.55 -0.91", "Si -1.82 3.11 -0.87", "O -0.82 4.28 -0.30", "O 1.01 3.68 -2.00", "O -1.73 -2.57 0.03", "H -1.82 -3.16 0.78", "O -4.57 1.59 -0.11", "H -3.63 1.45 0.14", "O -1.88 1.82 0.08", "H -1.12 1.11 0.06", "H 0.82 0.10 -5.43", "H -2.64 -2.28 -4.72", "H -3.83 -0.38 -3.92", "H 1.50 -3.67 -4.91", "H -0.33 -3.70 -3.37", "H 1.90 -3.84 -2.54", "H 0.44 3.23 -4.32", "H -1.83 -4.69 -2.47", "H -0.62 5.76 -2.28", "H 1.24 5.93 -0.87", "H -5.04 -2.02 -0.86", "H -3.19 3.67 -0.98", "H -4.67 2.39 -0.63"]}}, "run_times": ["r²SCAN+rVV10 and ωB97M-V on capped clusters or the free adsorbate, in a quadruple-zeta basis, in the DFT code (39 atoms): 12 s on one H200.", "r²SCAN+rVV10 and ωB97M-V on capped clusters or the free adsorbate, in a quadruple-zeta basis, in the DFT code (4 atoms): 3 s on 16 vCPUs (AMD EPYC).", "MP2 on capped clusters or the adsorbate, in triple- and quadruple-zeta bases, in the DFT code (39 atoms): 101 s on one H100.", "MP2 on capped clusters or the adsorbate, in triple- and quadruple-zeta bases, in the DFT code (4 atoms): 3 s on 16 vCPUs (AMD EPYC).", "the RPA on PBEsol's orbitals, for capped clusters or the adsorbate, in triple- and quadruple-zeta bases, in the DFT code (39 atoms): 115 s on one H200.", "the RPA on PBEsol's orbitals, for capped clusters or the adsorbate, in triple- and quadruple-zeta bases, in the DFT code (4 atoms): 3 s on 16 vCPUs (AMD EPYC).", "CCSD(T) on capped clusters or the free adsorbate, in a triple-zeta basis, in the DFT code (39 atoms): 31 s on one H200.", "CCSD(T) on capped clusters or the free adsorbate, in a triple-zeta basis, in the DFT code (4 atoms): 3 s on 16 vCPUs (AMD EPYC).", "the RPA on PBEsol's orbitals, in the DFT code (105 atoms): 73 s on one H100.", "the RPA on PBEsol's orbitals, in the DFT code (101 atoms): 61 s on one H200.", "the RPA on PBEsol's orbitals, for the free adsorbate, in the DFT code (4 atoms): 13 s on one H100."]}